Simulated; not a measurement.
{"title": "the first reaction of F₂ near the Sn–Si back bond of (*Si)₂(*SiF)SnF, on Si(100)-(2×1), with one F on each dimer atom", "sort": "an etchant's first reaction at a bond", "process": "chemical etching, by neutral molecules or atoms in a vacuum, with no ions, light or solvent", "equation": "the surface + F₂(g) → F (on a further Si51) + F (on the site's own Sn49 and its neighbour Si52), with the surface's Sn49–Si52 parted", "notation": "A star marks an atom that is bound to the rest of the solid, a dot a dangling bond, and (g) one molecule or atom in the gas.", "surface": "Si(100)-(2×1), with one F on each dimer atom. Sn took the place of the reacting Si atom.", "molecules": ["F₂, fluorine"], "method": {"slab": "The slab was cut from the bulk crystal, with 7 atomic layers and an H-capped back. The lowest 2 layers and their H are held. For this record DFT relaxed all but the 32 held atoms of the slab's 80 (SnSi₅₅H₁₆F₈), in a periodic cell of 10.87 by 10.87 Å at 90° (1.18 nm²) that is 27.5 Å high. The cell's sides and the held atoms' places were set beforehand, with our DFT code, another plane-wave PAW code.", "dft": "Plane-wave PAW DFT in VASP 6.6.1, with a cutoff of 500 eV, a 2×2 mesh of k-points shifted from Γ by 0.5 and 0.5 of a step, Gaussian smearing of 0.01 eV and a dipole correction. Each gas is one molecule in a box, at the same cutoff. The PAW datasets are VASP's F_GW_new, H_GW, Si and Sn_d, whose projectors are applied in real space on slabs. Structures were converged on r²SCAN+rVV10's own forces, to 0.03 eV/Å unless a doubt says otherwise, by our optimiser, in which a learned potential only chooses the next point. Each energy is then a single point from a fresh start, with its total moment held at a whole number. Where a closed shell on a slab had orbitals that polarise easily, or a narrow gap, a start with opposed moments was tried too, and a triplet if that won, if the gap was narrow or, in r²SCAN+rVV10, if one atom had filled and empty levels close together. A molecule with a small gap was tried at other total moments. Other methods began from r²SCAN+rVV10's moments, and on a slab kept an open shell's total. The lowest state is given, and that search can miss a lower one. The values in HSE06-D3(BJ), rev-vdW-DF2 and RPBE are such single points on r²SCAN+rVV10's structures, and not those methods' own minima or saddles. RPBE has no dispersion term, so can put a state that dispersion binds, as it does a large adsorbed molecule, far too high. Short launches in RPBE start each run, seed its spins, and print the charges of r²SCAN+rVV10's orbitals, which they then hold still. Their energies and forces, of which VASP can warn, aren't used. HSE06's exact exchange is on VASP's coarser grid (PRECFOCK = Fast), which by an estimate puts about 1% of such cases off by 0.02 to 0.05 eV, or over 10% of a small value.", "search": "Paths were searched with the potential PET-MAD (PET-MAD-S 1.6, learned from r²SCAN without spin), with D3(BJ) added. From 5 choices of reacting atoms it relaxed 80 poses with the bonds half made, tried to climb from 16 of them to saddles, and drove the bonds from 10 other starts, and found 10 paths, repeats included. The choices were of these sorts: end on; side on. 2 of the lowest paths were then tried in DFT. A lower path, or another reaction altogether, may exist. Any barrier between the gas and the path's start wasn't searched for in DFT. Beside those counts, a second search from 40 new starts, with another learned potential, offered DFT no further path. Paths that begin after some other reaction were refused.", "zero_point_terms": "They are harmonic, from the vibrations of 7 atoms at and around the reacting bonds, with all the others held. DFT's are from central differences of 0.03 Å, which soften the turning of an X–H, so that a free H₂'s or HF's reads up to about 200i cm⁻¹. "}, "known_errors": ["Where 17 saddles from the same search were set against experiments, mostly for small molecules on silicon and metals, r²SCAN+rVV10's energy from the gas was off by 0.38 eV on average (70% of their mean size), and too low in 16. Against seven measured activation energies of eliminations from silanes, halodisilanes and germanes in the gas, r²SCAN+rVV10 with zero-point terms was off by 0.18 eV on average (8%), and missed our mark on the changes between like reactions (0.28 eV off, or about 100% of their mean size). On those molecules ωB97M-V (7%) and CCSD(T) (5%) met our marks. The highest step of one atom's removal didn't predict the measured activation energies of eight whole etches of Si and SiO₂, and missed our mark. Three of those, all by halogens or their atoms, had a stage for which no path to a stable product was found, and the other five were off by 0.8 eV on average (about 80%). These checks, and any counts of repeated searches, are from calculations in our DFT code, another code. The quickest 26 of 28 steps that were searched afresh in both codes had the same sort of outcome, though in one a search found only a part of the path. Their r²SCAN+rVV10 barriers and other energies differed by a mean 0.018 eV (under 2%), and by at most 0.05 eV but for two reaction energies (0.13 and 0.28 eV), whose searches probably found different products. The other 2 weren't compared.", "In a random 44 steps with a whole barrier, a harder search from another seed moved that by a mean 0.04 eV (3%), and lowered no highest saddle by over 0.05 eV, but in two it found only a barrier 0.3 or 0.5 eV (5 or 48%) higher. Of eight with a partial or stray path, it lowered one by 1.05 eV (75% of those barriers' mean). Of 11 with no barrier, it gave a saddle in one. ", "Energies are electronic ones, extrapolated to no smearing, with no zero-point, thermal or entropy terms and no spin–orbit coupling. They hold for this slab and coverage, and the slab's size wasn't varied for this case.", "Only this bond was searched, so the etchant may react more easily at another. "], "reacting_bonds": {"mechanism_searched": "A search for the cleavage of just this bond found no path from the whole etchant and surface. So this one asked only for one F–F bond's parting beside it, and the equation tells what followed.", "how_the_search_began": "end on", "bonds_to_break": ["F81–F82"], "pairs_that_the_search_drew_together": ["Sn49–F81"]}, "outcome": "No barrier was found along this path. DFT followed it downhill to the reacted state. It starts 0.16 eV below the reactants apart, with the gas's nearest atom 2.8 Å from one of the surface's. That took a rough scan of the bonds' lengths out of a shallow minimum, which rose by no more than 0.01 eV. The gas can also stay whole, as the adsorbed complex, and the barrier from that is unknown.", "values": [{"quantity": "barrier from the path's start to its end", "definition": "No saddle was found, in r²SCAN+rVV10. The other methods didn't test that.", "eV": {"r²SCAN+rVV10": 0.0}}, {"quantity": "adsorption energy", "definition": "The energy of the adsorbed complex less that of the reactants apart. It's negative where the gas binds, before it reacts. Only places near the reacting sites were searched.", "eV": {"r²SCAN+rVV10": -0.24, "HSE06-D3(BJ)": 0.02, "rev-vdW-DF2": -0.17, "RPBE": 0.24}, "agreement": "The slab's 3 methods with dispersion lie on both sides of zero, and span 0.26 eV, or 108% of r²SCAN+rVV10's value. RPBE, without dispersion, has the opposite sign to r²SCAN+rVV10.", "zero_point_term_to_add_eV": {"r²SCAN+rVV10": 0.03}}, {"quantity": "reaction energy", "definition": "The energy of the path's end less that of the reactants apart. It's negative where the step releases energy. The product is the minimum in which this path ends, and may not be the lowest.", "eV": {"r²SCAN+rVV10": -6.84, "HSE06-D3(BJ)": -6.48, "rev-vdW-DF2": -6.49, "RPBE": -5.82}, "agreement": "The slab's 3 methods with dispersion agree on the sign, and span 0.36 eV, or 5% of r²SCAN+rVV10's value. RPBE, without dispersion, has the same sign as r²SCAN+rVV10.", "zero_point_term_to_add_eV": {"r²SCAN+rVV10": 0.06}}], "notes": ["DFT's first path had no barrier, and ended on the surface, before anything left, at -5.81 eV from the reactants apart in r²SCAN+rVV10. It then tried the proposed paths whose products the potential put lower. This record gives the second path. The first's end, which may have reacted further, lies at -5.81 eV."], "states": {"about": "All of these are r²SCAN+rVV10's, unless a key names another method. An atom's number is its place in the cell, and a bonded neighbour is any atom within about 1.3 times the sum of the covalent radii, which at a saddle can be a mere contact. Energies count from the surface before the step, with any arriving gas far away. A slab's gap and edges are those of the whole thin slab at its k-points, surface states and underside included, so they aren't the material's own. Those points omit Γ, so they can overstate even the slab's gap, and serve only to compare states. Where a molecule has no bound empty level, its LUMO is a state of its box. The dipole is the whole cell's, and is positive where its positive end is on top. Bader's charges are left out where their basins were doubtful, and on a slab with covalent bonds between like atoms, where their signs can mislead. Hirshfeld's are on another scale, and are usually several times smaller. ", "in_order": [{"state": "the surface before the step", "is": "a minimum", "bonded_neighbours_Å": {"Sn49": "F73 1.93, Si41 2.57, Si48 2.57, Si52 2.64"}, "hirshfeld_charges_e": {"Sn49": 0.31}, "gap_eV": {"r²SCAN+rVV10": 1.4, "HSE06-D3(BJ)": 1.83}, "band_edges_from_the_vacuum_eV": {"r²SCAN+rVV10": {"highest_filled": -6.86, "lowest_empty": -5.47}, "HSE06-D3(BJ)": {"highest_filled": -7.21, "lowest_empty": -5.38}}, "dipole_e_Å": -1.15}, {"state": "the arriving gas", "is": "a molecule of F₂", "lengths_Å": {"F81–F82": 1.4}, "bonded_neighbours_Å": {"F81": "F82 1.40", "F82": "F81 1.40"}, "hirshfeld_charges_e": {"F81": 0.0, "F82": 0.0}, "homo_lumo_gap_eV": {"r²SCAN+rVV10": 4.66, "HSE06-D3(BJ)": 7.13}}, {"state": "the adsorbed complex", "is": "a minimum off the path, the lowest that was found with the gas whole, which may lie at another site", "energy_eV": -0.24, "lengths_Å": {"F81–F82": 1.43, "F81–F73": 2.25, "F81–Sn49": 3.1}, "bonded_neighbours_Å": {"Sn49": "F73 1.95, Si48 2.56, Si41 2.57, Si52 2.63", "F73": "Sn49 1.95", "F81": "F82 1.43", "F82": "F81 1.43"}, "hirshfeld_charges_e": {"Sn49": 0.3, "F73": -0.27, "F81": 0.02, "F82": 0.0}, "gap_eV": {"r²SCAN+rVV10": 0.94, "HSE06-D3(BJ)": 1.84}, "dipole_e_Å": -1.15}, {"state": "the path's start", "is": "a minimum", "energy_eV": -0.16, "lengths_Å": {"F81–F82": 1.4, "Sn49–F81": 3.51}}, {"state": "the path's end", "is": "a minimum", "energy_eV": -6.84, "lengths_Å": {"F81–F82": 2.69, "Sn49–F81": 2.26}, "bonded_neighbours_Å": {"Sn49": "F73 1.91, F81 2.26, Si48 2.55, Si41 2.56", "F81": "Si52 1.68, Sn49 2.26", "F82": "Si51 1.67"}, "hirshfeld_charges_e": {"Sn49": 0.5, "F81": -0.11, "F82": -0.21}, "gap_eV": {"r²SCAN+rVV10": 1.08, "HSE06-D3(BJ)": 1.51}, "dipole_e_Å": -1.18, "other_bonds_since_the_reactants": "Si51–F82 and Si52–F81 formed, and Sn49–Si52 parted"}]}, "structures": {"about": "Positions in Å of the reacting groups and the atoms that hold them, with the vacuum along +z. The minima and saddles are r²SCAN+rVV10's. The slab is periodic in its plane, so two bonded atoms may be printed a cell apart.", "the path's start": "Si41 4.19 6.83 13.71; Si48 1.32 3.97 13.71; Sn49 3.23 4.93 15.14; Si51 2.21 0.49 14.93; Si52 5.10 3.06 15.00; F73 2.63 5.54 16.87; F81 2.96 2.59 17.74; F82 3.83 3.42 18.46", "the path's end": "Si41 4.23 6.91 13.66; Si48 1.21 3.85 13.67; Sn49 2.76 5.34 15.04; Si51 2.32 0.70 15.33; Si52 5.39 2.83 14.92; F73 2.40 5.79 16.86; F81 4.44 3.97 15.71; F82 2.83 1.91 16.37"}, "run_times": ["r²SCAN+rVV10 relaxation in VASP, with the learned potential PET-MAD choosing the steps, 2 runs (80 atoms): 770 to 853 s each on 16 vCPUs (AMD EPYC).", "r²SCAN+rVV10 single point in VASP, after a rough start in RPBE, 12 runs (80 to 82 atoms): 218 to 423 s each on 32 vCPUs (AMD EPYC, Intel Xeon).", "search for the step's paths with the learned potential PET-MAD and D3(BJ), 2 runs (82 atoms): 572 to 4,030 s each on 16 vCPUs (AMD EPYC).", "starts for a second search with the learned potential PET-MAD and D3(BJ), 2 runs (82 atoms): 286 to 310 s each on 8 vCPUs (AMD EPYC).", "searches for saddles and their ends with a learned potential, and not DFT, 2 runs (82 atoms): 101 to 144 s each on one shared H100.", "search for the lowest product with the learned potential PET-MAD and D3(BJ) (82 atoms): 204 s on 16 vCPUs (AMD EPYC).", "r²SCAN+rVV10 relaxation of a molecule in VASP, with the learned potential PET-MAD choosing the steps (2 atoms): 123 s on 8 vCPUs (AMD EPYC).", "r²SCAN+rVV10 single point of a molecule in VASP, after a rough start in RPBE (2 atoms): 95 s on 8 vCPUs (AMD EPYC).", "r²SCAN+rVV10 relaxation in VASP, with the learned potential PET-MAD choosing the steps, 6 runs (80 to 82 atoms): 432 to 1,024 s each on 32 vCPUs (AMD EPYC, Intel Xeon).", "rev-vdW-DF2 single point of a molecule in VASP, after a rough start in RPBE (2 atoms): 82 s on 8 vCPUs (AMD EPYC).", "RPBE single point of a molecule in VASP, after a rough start in RPBE (2 atoms): 48 s on 8 vCPUs (AMD EPYC).", "HSE06-D3(BJ) single point of a molecule in VASP, after a rough start in RPBE (2 atoms): 30 s on 8 vCPUs (AMD EPYC).", "rev-vdW-DF2 single point in VASP, after a rough start in RPBE, 8 runs (80 to 82 atoms): 179 to 454 s each on 16 vCPUs (AMD EPYC, Intel Xeon).", "RPBE single point in VASP, after a rough start in RPBE, 8 runs (80 to 82 atoms): 127 to 323 s each on 16 vCPUs (AMD EPYC, Intel Xeon).", "HSE06-D3(BJ) single point in VASP, after a rough start in RPBE, 8 runs (80 to 82 atoms): 584 to 1,284 s each on 32 vCPUs (AMD EPYC, Intel Xeon).", "r²SCAN+rVV10 force constants by finite differences in VASP, 8 runs (80 to 82 atoms): 2,829 to 10,909 s each on 32 vCPUs (AMD EPYC, Intel Xeon).", "r²SCAN+rVV10 force constants by finite differences in VASP (2 atoms): 323 s on 8 vCPUs (AMD EPYC).", "r²SCAN+rVV10 search for saddles and their ends in VASP, with the learned potential PET-MAD choosing the steps, 2 runs (82 atoms): 9,924 to 17,988 s each on 32 vCPUs (AMD EPYC, Intel Xeon).", "search for open lines to the bond with the learned potential PET-MAD and D3(BJ) (82 atoms): 408 s on 16 vCPUs (AMD EPYC).", "r²SCAN+rVV10 search for a direct attack in VASP, with the learned potential PET-MAD choosing the steps (82 atoms): 9,200 s on 32 vCPUs (AMD EPYC).", "search for an intact product with the learned potential PET-MAD and D3(BJ) (82 atoms): 330 s on 16 vCPUs (AMD EPYC)."]}